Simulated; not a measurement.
{"formula": "Ti3AgN", "space_group": "Pm-3m", "property": "magnetic ground state among collinear orders", "method": {"name": "r²SCAN", "program": "dft", "known_error": "On metals with no moment on V to Ni or in an f shell in our tests, it told rightly whether a magnet has a net moment or is an antiferromagnet in 4 of 7, gave moments to 7 of 18 that have no magnetic order, and made weak magnets' moments several times too large. Its competing phases and elements may have used any of our builds. Put on one zero, their energies agreed within 0.13 meV per atom in nine of ten, but about one magnetic run in fifty ended in another state."}, "notes": ["The moments are spins alone, and a site's is that within a sphere whose radius is about 0.4 of its atom's shortest bond."], "caution": "Some of these results are doubtful; see the notes after them.", "values": {"magnetic_order": "antiferromagnetic", "kind_of_order_is_decided_in_this_method": true, "net_moment_μB_per_formula_unit": 0.0, "site_moments_μB": {"Ti": [0.22, -0.22]}, "list_of_orders": [{"order": "the ground state's order (spins opposed in half of the Ti–Ti pairs at 2.92 Å and all of the bridged Ti–Ti pairs at 4.13 Å)", "energy_meV_per_magnetic_atom": -4.0}, {"order": "parallel spins (0.1 μB on Ti)", "energy_meV_per_magnetic_atom": 0}]}, "structure": {"cell": {"a": 4.134}, "sites": [["Ti", "3c", 0, 0.5, 0.5], ["Ag", "1a", 0, 0, 0], ["N", "1b", 0.5, 0.5, 0.5]], "relaxed_in": "r²SCAN", "starting_structure": "a calculated one, made by putting other elements into a structure from the Materials Project or the Crystallography Open Database and relaxing it with the learned potential PET-OMat"}, "ground_state": {"method": "r²SCAN", "program": "dft", "energy_above_hull_meV_per_atom": 30}, "notes_on_the_results": {"notes": ["By their coarse meshes of k-points, the list's energies can be several meV off.", "Spins are opposed in half of the Ti–Ti pairs at 2.92 Å and in all at 4.13 Å. The spins form alternating (111) layers, 2.4 Å apart. The pairs that N bridges at over 140° are Ti–N–Ti at 4.13 Å (180°), all opposed. Only some starts reach its moments, and DFT often gives such a metal moments that the real one lacks, so this one's may not be real.", "This is the lowest state found from six collinear starts. The list's distances and energies, per Ti, are from rougher runs with fewer k-points, on the structure relaxed from parallel spins. With the two compared states relaxed and with the full k-points, this state lies 4.2 meV per Ti below the state without moments."]}}